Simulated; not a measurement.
{"formula": "Pb2Ni(PO4)2", "space_group": "P2_1/c", "property": "relaxed structure and formation energy", "method": {"name": "r²SCAN+U (U = 2.4 eV on Ni)", "program": "dft", "known_error": "On oxides and halides with a U in our tests, it missed measured formation enthalpies by 0.03 eV per atom and volumes by 1% on average. Its competing phases and elements may have used any of our builds. Put on one zero, their energies agreed within 0.13 meV per atom in nine of ten, but about one magnetic run in fifty ended in another state."}, "notes": ["A learned potential took the relaxation's first steps, and DFT finished it. No distortion of lower symmetry was looked for, except any that an order of spins or orbitals brings, so the crystal may be unstable against one.", "The values with spin–orbit coupling rest on a further run, with no atom moved and the spins started along c. All the others leave it out. In our tests on four compounds of Pb, formation energies lay 0.12 eV per atom below measured enthalpies on average without the coupling, and 0.03 below with it.", "The hull is built from a list of measured and predicted phases of these elements, in the same method. Most of those were relaxed by a learned potential and then loosely by DFT, which in a few left the potential's cell as it was.", "The energies of the metals with a U, and of O₂, F₂ and Cl₂, each have a shift that is fitted to measured formation enthalpies.", "A label such as Pb1 counts that element's sites, in the structure's order.", "The formation energy is relative to fcc Pb, Ni's fitted energy, black P (measured enthalpies usually start from red P or else from white P, which lies higher) and O₂'s fitted energy.", "Our list of phases has no other structure of this formula, so none was compared.", "Its gap is called direct or indirect in the zone of the magnetic cell, which is twice as large as the crystal's primitive cell and folds its bands.", "In our tests on oxides of divalent Mn or Ni, the gap in r²SCAN with a U was mostly too narrow, by up to 1.8 eV.", "With spin–orbit coupling a gap in r²SCAN+U is usually too narrow, so it needn't be nearer the real one than the gap without.", "r²SCAN+U can choose the wrong magnetic order, or give one to a crystal that really has none."], "caution": "Some of these results are doubtful; see the notes after them.", "values": {"formation_energy_eV_per_atom": -2.112, "energy_above_hull_meV_per_atom": 0, "band_gap_eV": 4.15, "gap_is_direct": true, "least_direct_gap_eV": 4.15, "density_g_per_cm3": 6.34, "volume_Å3_per_atom": 13.35, "magnetic_order": "antiferromagnetic", "kind_of_order_is_decided_in_this_method": true, "net_moment_μB_per_formula_unit": 0.0, "formation_energy_with_spin_orbit_eV_per_atom": -2.059, "band_gap_with_spin_orbit_eV": 3.83, "dimensions_of_bonding": 3, "is_polar": false, "nearest_neighbours_Å": {"P–O": 1.51, "Ni–O": 2.02, "Pb–O": 2.35}, "neighbours": {"Pb1": "6 O at 2.35 to 2.80 Å [1 more O at 3.10 Å]", "Pb2": "6 O at 2.36 to 3.00 Å [2 more O at 3.22 to 3.24 Å]", "Ni": "6 O at 2.02 to 2.18 Å [NiO₆ octahedron, angles 70 to 103°]", "P1 and P2": "4 O at 1.51 to 1.57 Å", "O1": "1 P at 1.55 Å and 2 Pb at 2.35 and 3.00 Å", "O2, O3 and O6": "1 P at 1.54 to 1.55 Å, 1 Ni at 2.03 to 2.08 Å (P–O–Ni 118 to 134°) and 1 Pb at 2.51 to 2.65 Å", "O4": "1 P at 1.51 Å, 1 Ni at 2.02 Å (P–O–Ni 136°) and 1 Pb at 2.95 Å", "O5 and O8": "1 P at 1.56 to 1.57 Å, 1 Ni at 2.13 to 2.18 Å and 2 Pb (1 at 2.43 to 2.44 and 1 at 2.76 to 2.80 Å)", "O7": "1 P at 1.55 Å and 2 Pb at 2.36 and 2.65 Å"}, "shortest_distances_of_other_pairs_Å": {"Pb–Ni": 3.5, "Pb–Pb": 3.99}, "lowest_mixture_of_other_formulas": [{"formula": "Pb3(PO4)2", "space_group": "C2/c", "share_of_atoms": 0.667, "formation_energy_eV_per_atom": -2.159, "structure_is_from": "the Materials Project"}, {"formula": "Ni3(PO4)2", "space_group": "P2_1/c", "share_of_atoms": 0.333, "formation_energy_eV_per_atom": -1.996, "structure_is_from": "the Materials Project"}], "energy_above_that_mixture_meV_per_atom": -8}, "measured": ["Measured at an unlisted temperature: a = 5.285 Å, b = 15.464 Å, c = 8.436 Å and β = 90.04° (He et al., Dalton Transactions, 2013; COD 7022525). The relaxed volume is 0.7% larger. In the measured cell, the relaxed fractional coordinates put every atom within 0.04 Å of its measured place.", "Measured: volume 13.26 Å³/atom (293 K, diffraction)."], "structure": {"cell": {"a": 5.295, "b": 15.493, "c": 8.464, "beta": 90.13}, "sites": [["Pb", "4e", 0.2357, 0.2366, 0.3183], ["Pb", "4e", 0.2503, 0.0074, 0.6764], ["Ni", "4e", 0.2846, 0.6353, 0.5202], ["P", "4e", 0.2409, 0.6653, 0.9051], ["P", "4e", 0.2564, 0.074, 0.0766], ["O", "4e", 0.0076, 0.1537, 0.5011], ["O", "4e", 0.0406, 0.1379, 0.1173], ["O", "4e", 0.1664, 0.6821, 0.7309], ["O", "4e", 0.1788, 0.5183, 0.6031], ["O", "4e", 0.3487, 0.0962, 0.9063], ["O", "4e", 0.4009, 0.7417, 0.9655], ["O", "4e", 0.3956, 0.5812, 0.925], ["O", "4e", 0.4897, 0.0968, 0.1831]], "relaxed_in": "r²SCAN+U (U = 2.4 eV on Ni)", "before_relaxation": {"source": "a measured one from the Crystallography Open Database", "space_group": "P2_1/c", "cell": {"a": 5.285, "b": 15.464, "c": 8.436, "beta": 90.04}, "sites": [["Pb", "4e", 0.2367, 0.2361, 0.3184], ["Pb", "4e", 0.2499, 0.0077, 0.6766], ["Ni", "4e", 0.2831, 0.6354, 0.5209], ["P", "4e", 0.2402, 0.6647, 0.9059], ["P", "4e", 0.257, 0.0744, 0.0773], ["O", "4e", 0.0078, 0.1529, 0.4996], ["O", "4e", 0.0386, 0.1382, 0.1169], ["O", "4e", 0.1695, 0.6818, 0.7315], ["O", "4e", 0.1804, 0.5182, 0.6047], ["O", "4e", 0.3514, 0.0959, 0.9065], ["O", "4e", 0.3983, 0.7409, 0.9684], ["O", "4e", 0.3995, 0.5806, 0.9267], ["O", "4e", 0.4874, 0.0973, 0.1849]]}}, "notes_on_the_results": {"notes": ["Through its 6 O, Pb1 shares edges with 1 Ni and 1 P, and corners with 3 Pb (Pb–O–Pb 106 to 126°), 3 Ni and 4 P. Through its 6 O, Pb2 shares an edge with 1 Pb, and corners with 3 Pb (Pb–O–Pb 106 to 126°), 3 Ni and 6 P. Through its 6 O, Ni shares edges with 1 Pb and 1 P, and corners with 6 Pb and 4 P. Through its 4 O, P1 shares corners with 6 Pb and 2 Ni. Through its 4 O, P2 shares edges with 1 Pb and 1 Ni, and corners with 4 Pb and 2 Ni.", "The relaxed crystal is itself among the listed phases, one from the Materials Project, and the Materials Project or the COD lists a sample in its space group.", "Occupations of the d shells' natural orbitals, out of 1 for each spin, with U = 2.4 eV on Ni: Ni, majority 1.00 × 4, 0.99 and minority 1.00 × 3, 0.13, 0.12.", "Its band edges weren't searched for again with spin–orbit coupling, so its gap with that may be too wide."]}, "run_times": {"relaxation_and_ground_state": ["The learned potential PET-OMat, first guess at the structure, which DFT may not use (52 atoms): 26 s on 4 vCPUs (AMD EPYC).", "r²SCAN+U single point, 6 runs (spin-polarised): from 14 s (52 atoms, 12 k-points) to 2.0 min (52 atoms, 64 k-points) on 16 vCPUs (AMD EPYC), summing to 5.4 min.", "r²SCAN+U single point, 13 runs (light settings): from 33 s (52 atoms, 12 k-points) to 87 s (52 atoms, 12 k-points, spin-polarised) on 4 vCPUs, summing to 12 min.", "r²SCAN+U single point, 2 runs (104 atoms, spin-polarised, light settings): 5 s (6 k-points) and 5 s (8 k-points) on one H100 GPU.", "r²SCAN+U relaxation (52 atoms, 12 k-points, spin-polarised, 6 steps): 33 s on 16 vCPUs (AMD EPYC).", "r²SCAN+U single point with band energies, 3 runs (104 atoms, spin-polarised): from 46 s (6 k-points, bands at 9 k-points) to 4.2 min (32 k-points, bands at 39 k-points) on 16 vCPUs, summing to 7.0 min.", "r²SCAN+U+SOC single point with band energies (104 atoms, 6 k-points, bands at 9 k-points): 3.6 min on 16 vCPUs (AMD EPYC).", "Together these used 5.3 vCPU-hours and 10 s of an H100."]}}